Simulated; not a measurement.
{"formula": "TiSn2O4", "space_group": "P4_2/mbc", "property": "Seebeck coefficient against doping and temperature", "of": {"carriers": "electrons"}, "method": {"name": "Boltzmann equation at a constant relaxation time, on r²SCAN's bands with spin–orbit coupling", "program": "The DFT code and BoltzTraP2 26.3.1", "known_error": "In our only tests with gaps over 1 eV in r²SCAN, on three oxides and TiCoSb, whose gaps reach 2.2 eV, it fell short of all 14 measured coefficients, typically by a third. Our checks add no k-points between the lines that a note describes, so a value can occasionally be off by several times what they show, above all where many bands cross near an edge, as in a supercell."}, "notes": ["Each mass is that of one parabolic band with as many electrons and the same conductivity or Seebeck coefficient. Those are of the electrons alone, and count the undoped crystal's own among them.", "The values without an axis are for grains of all orientations side by side.", "While one sign of carrier conducts, the coefficient depends on how the relaxation time changes with energy, and not on its length. The second set of values has scattering in proportion to the density of states, which in doped crystals missed measurements by more, nearly always falling short, and sometimes had the wrong sign.", "The highest power factor is sought among the dopings of 10¹⁷ to 10²¹ per cm³ that give the coefficient the carriers' own sign, and leave the Fermi level within 0.5 eV of the gap.", "Doping only moves the Fermi level in the static crystal's bands, which is crude at 10²¹ per cm³. Phonon drag and polarons are left out, and whether the crystal can be so doped or so heated isn't calculated.", "The remaining notes are on the crystal's structure and ground state.", "The gap in r²SCAN is typically 20 to 30% too narrow, by our tests."], "caution": "Some of these results are doubtful; see the notes after them.", "structure": {"cell": {"a": 8.535, "c": 5.922}, "sites": [["Ti", "4d", 0, 0.5, 0.25], ["Sn", "8h", 0.148, 0.1633, 0], ["O", "8g", 0.3366, 0.8366, 0.25], ["O", "8h", 0.0979, 0.6191, 0]], "relaxed_in": "r²SCAN", "starting_structure": "a calculated one from the Materials Project"}, "values": {"net_doping_per_cm3": [1e+18, 1e+19, 1e+20, 1e+21], "seebeck_coefficient_microvolt_per_K": {"300 K": [-589, -393, -215, -98], "600 K": [-713, -515, -321, -144], "900 K": [-605, -562, -366, -175]}, "seebeck_coefficient_with_scattering_by_density_of_states_microvolt_per_K": {"300 K": [-499, -302, -122, -50], "600 K": [-629, -431, -241, -111], "900 K": [-563, -504, -312, -144]}, "seebeck_coefficient_by_axis_microvolt_per_K": {"a": {"300 K": [-543, -346, -160, -9], "600 K": [-631, -432, -236, -50], "900 K": [-170, -476, -287, -102]}, "c": {"300 K": [-616, -420, -242, -113], "600 K": [-736, -538, -342, -156], "900 K": [-709, -576, -379, -183]}}, "conductivity_over_relaxation_time_1e18_per_ohm_m_s": {"300 K": [0.014, 0.14, 1.3, 9.6], "600 K": [0.01, 0.1, 1.0, 8.6], "900 K": [0.01, 0.086, 0.85, 7.7]}, "conductivity_over_relaxation_time_by_axis_1e18_per_ohm_m_s": {"a": {"300 K": [0.0079, 0.077, 0.64, 2.1], "600 K": [0.0033, 0.033, 0.3, 1.5], "900 K": [0.0029, 0.019, 0.18, 1.1]}, "c": {"300 K": [0.027, 0.27, 2.6, 25], "600 K": [0.024, 0.24, 2.4, 23], "900 K": [0.024, 0.22, 2.2, 21]}}, "undoped_seebeck_coefficient_microvolt_per_K": {"600 K": 321, "900 K": 218}, "undoped_seebeck_coefficient_with_scattering_by_density_of_states_microvolt_per_K": {"600 K": 220, "900 K": 193}, "undoped_seebeck_coefficient_by_axis_microvolt_per_K": {"a": {"600 K": 852, "900 K": 670}, "c": {"600 K": -254, "900 K": -200}}, "undoped_conductivity_over_relaxation_time_1e18_per_ohm_m_s": {"600 K": 6.7e-05, "900 K": 0.0059}, "undoped_conductivity_over_relaxation_time_by_axis_1e18_per_ohm_m_s": {"a": {"600 K": 5.2e-05, "900 K": 0.0042}, "c": {"600 K": 9.6e-05, "900 K": 0.0091}}, "undoped_carriers_of_each_sign_per_cm3": {"600 K": 2400000000000000.0, "900 K": 2.5e+17}, "fermi_level_above_the_conduction_band_bottom_eV": {"300 K": [-0.11, -0.05, 0.02, 0.12], "600 K": [-0.29, -0.17, -0.05, 0.1], "900 K": [-0.5, -0.32, -0.14, 0.06]}, "conductivity_mass_in_electron_masses": {"300 K": [2.0, 2.0, 2.1, 2.9], "600 K": [2.7, 2.7, 2.8, 3.3], "900 K": [3.3, 3.3, 3.3, 3.7]}, "seebeck_mass_in_electron_masses": {"300 K": [2.1, 2.1, 2.4, 3.5], "600 K": [2.7, 2.7, 2.8, 2.9], "900 K": [2.7, 2.7, 2.7, 2.6]}, "highest_power_factor_over_relaxation_time_1e10_W_per_m_K2_s": {"300 K": 9.3, "600 K": 18, "900 K": 24}, "doping_at_that_power_factor_per_cm3": {"300 K": 8e+20, "600 K": 8e+20, "900 K": 1e+21}, "seebeck_coefficient_at_that_power_factor_microvolt_per_K": {"300 K": -110, "600 K": -164, "900 K": -178}, "gap_of_these_bands_eV": 1.22}, "ground_state": {"method": "r²SCAN", "program": "dft", "energy_above_hull_meV_per_atom": 23, "magnetic_order": "none"}, "notes_on_the_results": {"notes": ["The undoped crystal's own electrons and holes change the coefficient by 10 μV/K or more up to 10¹⁸ per cm³ at 900 K, and the second set's often at heavier doping and lower temperature too. Those values hang on the gap, and on giving electrons and holes the same relaxation time. r²SCAN usually makes a gap too narrow.", "The bands have a gap of 1.22 eV, against a gap of 1.23 eV without spin–orbit coupling.", "Within 0.3 eV of their bottom, the conduction bands have minima at Γ (one valley) and at M (one valley, 0.12 eV higher). Valleys with a barrier of under 15 meV between them count as one. Where two bands cross, the interpolation can make the crossing look like a valley.", "The sums count the calculated bands' states within 1.2 eV of the band edges, with BoltzTraP2's limit on the Fermi function's argument (fd._FD_XMAX) set to 60. For the second set, our script finds the mean squared velocity at each energy in bins of 0.005 meV, on up to eight randomly shifted k-meshes.", "BoltzTraP2 interpolated the bands from 257 k-points that symmetry leaves distinct, and misses further points near the edges by about 1 meV. The crystal's lattice planes lie up to 8.5 Å apart, so each k-point near a band edge was put on a line of 12 across the zone, at right angles to those planes. As a check, the sums were repeated with lines of half as many, with other random shifts. That changes the given tables of Seebeck coefficients and conductivities by 2% or less, with a coefficient's size taken as at least 86 μV/K and at most 500.", "The undoped values hang on the gap, and the coefficient above all on the assumption that electrons and holes have the same relaxation time. At 600 K they hold only for a perfect crystal, since a real one's defects can outnumber so few carriers. At 300 K so few carriers cross the gap that they aren't given."]}, "run_times": {"this_property": ["r²SCAN+SOC single point with band energies, 5 runs (28 atoms, 24 k-points): from 31 s (bands at 18 k-points) to 2.7 min (bands at 80 k-points) on 16 vCPUs, summing to 7.1 min.", "BoltzTraP2, band interpolation and Boltzmann transport, 2 runs (28 atoms, 18 bands): 16 s (184 irreducible k-points) and 17 s (257 irreducible k-points) on 4 vCPUs (AMD EPYC).", "BoltzTraP2, band interpolation and search for valleys (28 atoms, 18 bands, 103 irreducible k-points): 2 s on 4 vCPUs (AMD EPYC).", "Together these used 1.9 vCPU-hours."]}}